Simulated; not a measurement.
{"formula": "KTl3(SeO3)2", "space_group": "C2/m", "property": "effective masses", "method": {"name": "r²SCAN without spin–orbit coupling or phonons, as the bare bands' conductivity masses, averaged over each edge's carriers at 300 K", "program": "The DFT code and BoltzTraP2 26.3.1", "known_error": "Without spin–orbit coupling, masses in compounds of Tl, Pb, Bi, Po or At can be far off, and in our tests on two lead chalcogenides were about four times the measured ones or more."}, "notes": ["A carrier's mass is the harmonic mean over directions.", "The distance to the next band is the least at one k-point, among the states within 0.1 eV of the edge.", "Spin–orbit coupling on its heavy atoms can change the masses markedly.", "Coordinates of k are in the reciprocal axes of the conventional cell.", "The remaining notes are on the crystal's structure and ground state.", "The gap in r²SCAN is typically 20 to 30% too narrow, by our tests.", "With spin–orbit coupling a gap in r²SCAN is usually too narrow, so it needn't be nearer the real one than the gap without."], "structure": {"cell": {"a": 11.19, "b": 5.934, "c": 7.308, "beta": 101.67}, "sites": [["K", "2a", 0, 0, 0], ["Tl", "2c", 0, 0, 0.5], ["Tl", "4i", 0.3284, 0, 0.3479], ["Se", "4i", 0.3361, 0, 0.8418], ["O", "4i", 0.1835, 0, 0.8223], ["O", "8j", 0.1388, 0.2742, 0.2911]], "relaxed_in": "r²SCAN", "starting_structure": "a calculated one, made by putting other elements into a structure from the Materials Project or the Crystallography Open Database and relaxing it with the learned potential PET-OMat"}, "values": {"electron_mass_mₑ": 0.78, "electron_masses_by_direction_mₑ": {"along b": 0.55, "at 8° from a": 0.74, "at 8° from the normal to the ab plane": 1.5}, "electron_density_of_states_mass_mₑ": 2.0, "effective_density_of_conduction_states_at_300_K_per_cm3": 7.2e+19, "conduction_bottom_at": "near k = (0.67, 0.17, −0.04)", "distance_to_the_next_conduction_band_eV": 0.18, "hole_mass_mₑ": 1.5, "hole_masses_by_direction_mₑ": {"at 2° from the normal to the ab plane": 0.76, "at 2° from a": 1.8, "along b": 6.0}, "hole_density_of_states_mass_mₑ": 2.1, "effective_density_of_valence_states_at_300_K_per_cm3": 7.8e+19, "valence_top_at": "zone-boundary point k = (1, 0, 0)", "distance_to_the_next_valence_band_eV": 0.37}, "ground_state": {"method": "r²SCAN", "program": "dft", "energy_above_hull_meV_per_atom": 12, "magnetic_order": "none"}, "run_times": {"this_property": ["r²SCAN single point with band energies, 5 runs (12 atoms, 48 k-points): from 7 s (bands at 72 k-points) to 38 s (bands at 320 k-points) on 16 vCPUs (Intel Xeon), summing to 1.7 min.", "r²SCAN single point with band energies (12 atoms, 48 k-points, bands at 1 k-point): 14 s on 4 vCPUs (Intel Xeon).", "BoltzTraP2, band interpolation and Boltzmann transport (12 atoms, 4 bands, 558 irreducible k-points): 4 s on 4 vCPUs (AMD EPYC).", "Together these used 28 vCPU-minutes."]}}